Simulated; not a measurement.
{"material": "amorphous Sc₀.₉Ga₀.₁O₁.₅ on GaN", "family": "amorphous insulators on GaN and silicon carbide", "design": {"channel": "GaN", "host": "Sc", "guest": "Ga", "share": 0.1, "nitrogen": 0}, "what": "one cell of amorphous Sc₀.₉Ga₀.₁O₁.₅", "formula": "Ga4Sc38O63", "method": "Quenched from the melt with the learned potential PET-MAD, which also gave the vibrations, and relaxed with its cell in r²SCAN (our DFT code). The gap with vibrations is from one snapshot, so its difference from the gap at rest is noisy. A gap is at Γ. It passes over one filled level for every 20 anions, and up to as many empty ones that are spread over fewer than ten atoms. Our DFT code is version 0.2.0, and VASP is version 6.6.1, in our patched build r10. PET-MAD gives forces in two ways, as the gradient of its energy and by a quicker direct prediction, which needn't agree with it. This cell was quenched with the gradient, and the glasses in the method's own check against measurements with the direct forces. The optical permittivity is from r²SCAN in VASP.", "check_against_measurements": {"summary": "Barriers for holes were compared with 18 photoemission values from three groups, mostly of simple oxides on GaN. A change of insulator within one group's values was 0.63 eV off, against 1.03 eV for predicting no change, but among the metal oxides alone it was hardly better than predicting no change. Barriers for electrons failed the same check (1.6 eV off, no better than no change), and oxynitrides, the interface's own dipole and the other properties are unchecked.", "properties": {"barrier for holes": {"bar": "missed, with an error in a change of 0.63 eV, where 0.5 was allowed and predicting no change gives 1.03", "least_change_taken_as_resolved": "0.65 eV"}}, "failed": {"barrier for electrons": "an error in a change of 1.63 eV, against a bar of 0.50 and 1.60 for predicting no change"}}, "known_limit": "Against 12 measured cases on GaN and SiC, ten of this method's conduction edges were within about 0.8 eV, as often high as low. MgO's was about 3 eV too low, and that of an oxide of Al and Ti 1.5 eV too high. So a change in the barrier for electrons between insulators was no better than predicting none.", "caveats": ["By our own rule, a cell is partly crystallised if its cations' strongest Bragg peak is over half a perfect crystal's. Glassy ones have 0.15 to 0.4 of it, and some lie between.", "The hybrid's gaps of these glasses can miss those of real films by about 2 eV either way. Silica's is 9.9 eV against a measured 8.9 (Afanas'ev and Stesmans, 2000), and MgO's barriers on GaN are 2.3 eV for holes and 0.1 for electrons, against a measured 1.2 and 2.8 (Supardan and colleagues, 2019)."], "quench_ps": 14.7, "partly_crystallised": false, "density_g_cm3": 3.709, "optical_permittivity_zz": 3.98, "gap_ev": {"r2scan": 4.284, "hse06": 5.407, "dielectric_dependent_pbe0": 6.168, "dielectric_dependent_pbe0_with_vibrations": 5.966}, "cations": {"Ga": {"anions_around": 4.0, "median_bond_angstrom": 1.837}, "Sc": {"anions_around": 5.763, "median_bond_angstrom": 2.104}}, "largest_force_left_ev_angstrom": 0.014, "structure_from_learned_potential": {"lattice_angstrom": [[11.026, 0.0, 0.0], [0.0, 11.026, 0.0], [0.0, 0.0, 11.026]], "sites_fractional": [["O", 0.8981, 0.4717, 0.9274], ["Ga", 0.9668, 0.0601, 0.6994], ["Sc", 0.3862, 0.929, 0.9278], ["Sc", 0.6665, 0.0262, 0.6797], ["Sc", 0.4198, 0.7187, 0.5629], ["Sc", 0.8608, 0.0186, 0.4181], ["O", 0.8586, 0.3635, 0.1906], ["O", 0.0505, 0.8149, 0.1996], ["O", 0.765, 0.6874, 0.6757], ["O", 0.4719, 0.6974, 0.1622], ["O", 0.2971, 0.9125, 0.0921], ["O", 0.8261, 0.1039, 0.7724], ["Sc", 0.8902, 0.7841, 0.5978], ["Sc", 0.6072, 0.8731, 0.4542], ["O", 0.5315, 0.8693, 0.6449], ["Sc", 0.8146, 0.7945, 0.9399], ["Ga", 0.1522, 0.113, 0.9324], ["Sc", 0.1471, 0.7764, 0.7014], ["Ga", 0.7497, 0.4771, 0.2486], ["Sc", 0.6043, 0.3075, 0.6939], ["O", 0.7514, 0.8896, 0.3212], ["O", 0.3926, 0.5527, 0.4885], ["O", 0.613, 0.2632, 0.0243], ["O", 0.4321, 0.8341, 0.4198], ["O", 0.7293, 0.4404, 0.5944], ["Sc", 0.5816, 0.649, 0.0304], ["Sc", 0.3272, 0.5878, 0.1245], ["O", 0.1126, 0.4809, 0.1441], ["O", 0.2675, 0.6759, 0.2814], ["Sc", 0.0958, 0.4945, 0.677], ["O", 0.1107, 0.2525, 0.012], ["O", 0.7558, 0.1463, 0.3378], ["Sc", 0.8547, 0.1799, 0.184], ["O", 0.4856, 0.6113, 0.7108], ["O", 0.5893, 0.148, 0.7945], ["Sc", 0.057, 0.5509, 0.9848], ["O", 0.1012, 0.5785, 0.4143], ["Sc", 0.5918, 0.2058, 0.4227], ["Sc", 0.0954, 0.2069, 0.425], ["O", 0.7692, 0.0354, 0.0941], ["O", 0.5998, 0.6911, 0.4812], ["O", 0.6526, 0.4967, 0.1129], ["O", 0.6287, 0.4114, 0.3393], ["Sc", 0.8015, 0.5234, 0.7549], ["Sc", 0.0078, 0.4611, 0.3032], ["O", 0.0032, 0.8985, 0.6955], ["O", 0.8614, 0.5917, 0.2914], ["O", 0.2446, 0.8186, 0.5566], ["O", 0.0772, 0.9934, 0.0165], ["Sc", 0.3348, 0.9777, 0.4867], ["Sc", 0.3539, 0.6505, 0.8578], ["O", 0.2312, 0.1226, 0.5411], ["O", 0.7683, 0.9325, 0.5561], ["O", 0.9595, 0.1269, 0.5431], ["Sc", 0.2638, 0.5042, 0.3732], ["Sc", 0.988, 0.312, 0.8753], ["O", 0.501, 0.2111, 0.2668], ["Sc", 0.1297, 0.9994, 0.2024], ["Sc", 0.1327, 0.8165, 0.0087], ["O", 0.2513, 0.6073, 0.7048], ["O", 0.24, 0.1392, 0.2177], ["O", 0.7381, 0.7811, 0.107], ["Sc", 0.1354, 0.7647, 0.3805], ["O", 0.9943, 0.0966, 0.2906], ["O", 0.7139, 0.6535, 0.8964], ["O", 0.0829, 0.1611, 0.7789], ["O", 0.6993, 0.1947, 0.5809], ["O", 0.1656, 0.3459, 0.3321], ["O", 0.4989, 0.0486, 1.0], ["O", 0.4368, 0.5424, 0.9805], ["Sc", 0.4146, 0.0952, 0.162], ["Sc", 0.8791, 0.7677, 0.2582], ["Sc", 0.2529, 0.2121, 0.6953], ["Sc", 0.8537, 0.2994, 0.5657], ["O", 0.2173, 0.6515, 0.9946], ["O", 0.3585, 0.4406, 0.2232], ["O", 0.2152, 0.3702, 0.6057], ["O", 0.4053, 0.3114, 0.7621], ["O", 0.5137, 0.0527, 0.4869], ["O", 0.4847, 0.7748, 0.9054], ["O", 0.3038, 0.0978, 0.8568], ["O", 0.9849, 0.7266, 0.9542], ["O", 0.1206, 0.4463, 0.8506], ["Sc", 0.7209, 0.1086, 0.9315], ["Sc", 0.5943, 0.5108, 0.4875], ["Ga", 0.6731, 0.9267, 0.1736], ["Sc", 0.5144, 0.3557, 0.1622], ["O", 0.2424, 0.8305, 0.8474], ["O", 0.5204, 0.9505, 0.2278], ["O", 0.7091, 0.9073, 0.8375], ["O", 0.6843, 0.4031, 0.826], ["O", 0.853, 0.2304, 0.9847], ["O", 0.3761, 0.2633, 0.0662], ["Sc", 0.6138, 0.7516, 0.76], ["Sc", 0.3821, 0.8248, 0.246], ["O", 0.9403, 0.3847, 0.702], ["O", 0.9588, 0.3387, 0.4302], ["Sc", 0.3735, 0.4574, 0.6491], ["Sc", 0.2184, 0.3127, 0.1526], ["Sc", 0.459, 0.2115, 0.9142], ["Sc", 0.7485, 0.3855, 0.9949], ["O", 0.2307, 0.9263, 0.3397], ["O", 0.5037, 0.3547, 0.5485], ["O", 0.0102, 0.6557, 0.6645], ["O", 0.9589, 0.8232, 0.425]]}, "structure_after_r2scan": {"lattice_angstrom": [[10.969, -0.04, -0.155], [-0.04, 10.903, -0.133], [-0.155, -0.133, 11.217]], "sites_fractional": [["O", 0.8957, 0.4694, 0.931], ["Ga", 0.9658, 0.0596, 0.696], ["Sc", 0.3869, 0.9257, 0.9265], ["Sc", 0.6684, 0.0261, 0.6776], ["Sc", 0.4253, 0.7222, 0.5581], ["Sc", 0.8683, 0.0228, 0.4178], ["O", 0.8591, 0.3647, 0.1992], ["O", 0.0519, 0.8156, 0.1973], ["O", 0.7705, 0.6934, 0.6893], ["O", 0.4745, 0.7006, 0.1576], ["O", 0.3017, 0.9094, 0.0859], ["O", 0.828, 0.1015, 0.7724], ["Sc", 0.8881, 0.7803, 0.5916], ["Sc", 0.6114, 0.8746, 0.4472], ["O", 0.5339, 0.8689, 0.6443], ["Sc", 0.8154, 0.7927, 0.941], ["Ga", 0.1512, 0.112, 0.9358], ["Sc", 0.1494, 0.7731, 0.6918], ["Ga", 0.7497, 0.481, 0.2535], ["Sc", 0.5992, 0.3062, 0.6961], ["O", 0.7514, 0.8927, 0.319], ["O", 0.3902, 0.5508, 0.4861], ["O", 0.6128, 0.2629, 0.0289], ["O", 0.4344, 0.831, 0.4158], ["O", 0.7225, 0.4428, 0.6025], ["Sc", 0.5828, 0.6485, 0.0293], ["Sc", 0.3306, 0.5872, 0.1187], ["O", 0.1151, 0.4819, 0.1472], ["O", 0.2696, 0.6792, 0.2716], ["Sc", 0.087, 0.488, 0.6799], ["O", 0.1092, 0.2559, 0.0091], ["O", 0.758, 0.1544, 0.3486], ["Sc", 0.847, 0.1782, 0.1901], ["O", 0.4843, 0.6086, 0.705], ["O", 0.5876, 0.146, 0.7948], ["Sc", 0.0577, 0.5469, 0.9867], ["O", 0.1067, 0.5874, 0.4045], ["Sc", 0.5894, 0.2053, 0.424], ["Sc", 0.1124, 0.2439, 0.4667], ["O", 0.7632, 0.0355, 0.0959], ["O", 0.606, 0.6913, 0.4823], ["O", 0.6528, 0.4974, 0.1177], ["O", 0.633, 0.4134, 0.3437], ["Sc", 0.7961, 0.5227, 0.7637], ["Sc", 0.0083, 0.4617, 0.3035], ["O", 0.006, 0.8973, 0.6856], ["O", 0.8644, 0.5968, 0.2929], ["O", 0.2496, 0.8161, 0.5517], ["O", 0.076, 0.9918, 0.0147], ["Sc", 0.3378, 0.9776, 0.4844], ["Sc", 0.3514, 0.6441, 0.8556], ["O", 0.2384, 0.1185, 0.554], ["O", 0.7707, 0.9337, 0.553], ["O", 0.9627, 0.1363, 0.5468], ["Sc", 0.2662, 0.5129, 0.3592], ["Sc", 0.9799, 0.3051, 0.8755], ["O", 0.5008, 0.2113, 0.2669], ["Sc", 0.1215, 0.0024, 0.2031], ["Sc", 0.1354, 0.8159, 0.0046], ["O", 0.247, 0.5969, 0.7036], ["O", 0.2409, 0.1365, 0.2015], ["O", 0.7394, 0.7806, 0.105], ["Sc", 0.1379, 0.7695, 0.3743], ["O", 0.982, 0.0887, 0.2822], ["O", 0.711, 0.65, 0.8979], ["O", 0.0821, 0.1586, 0.7825], ["O", 0.6961, 0.1943, 0.5859], ["O", 0.1677, 0.3455, 0.333], ["O", 0.5024, 0.048, 0.998], ["O", 0.4374, 0.5387, 0.9771], ["Sc", 0.414, 0.0937, 0.1558], ["Sc", 0.8818, 0.7725, 0.2568], ["Sc", 0.2534, 0.2047, 0.7089], ["Sc", 0.8475, 0.3038, 0.5643], ["O", 0.2189, 0.6489, 0.991], ["O", 0.3613, 0.4418, 0.2189], ["O", 0.1999, 0.3555, 0.6032], ["O", 0.4031, 0.3127, 0.7602], ["O", 0.5172, 0.0493, 0.4839], ["O", 0.485, 0.7707, 0.9031], ["O", 0.3029, 0.0972, 0.8625], ["O", 0.9842, 0.7227, 0.9533], ["O", 0.1156, 0.4432, 0.8498], ["Sc", 0.7198, 0.1009, 0.9302], ["Sc", 0.5919, 0.5096, 0.4909], ["Ga", 0.6712, 0.925, 0.1724], ["Sc", 0.5165, 0.3549, 0.1648], ["O", 0.2409, 0.8247, 0.8438], ["O", 0.5219, 0.9528, 0.2291], ["O", 0.7089, 0.9093, 0.8441], ["O", 0.679, 0.401, 0.8313], ["O", 0.85, 0.2287, 0.9874], ["O", 0.3772, 0.2632, 0.0647], ["Sc", 0.6123, 0.7516, 0.7618], ["Sc", 0.3818, 0.8277, 0.242], ["O", 0.9301, 0.3812, 0.7081], ["O", 0.9678, 0.3614, 0.4505], ["Sc", 0.3679, 0.4546, 0.6405], ["Sc", 0.2188, 0.311, 0.1518], ["Sc", 0.4623, 0.2141, 0.9163], ["Sc", 0.7475, 0.385, 0.9987], ["O", 0.2352, 0.9323, 0.3357], ["O", 0.499, 0.3509, 0.5466], ["O", 0.0111, 0.6523, 0.6527], ["O", 0.9619, 0.8276, 0.4215]]}, "run_times": ["r²SCAN and HSE06 on the channel's crystal in our DFT code (4 atoms): 11 s on 16 vCPUs (Intel Xeon).", "melt and quench of the insulator on the channel with PET-MAD, 10 runs (292 atoms): 1,080 to 1,748 s each on 16 vCPUs (AMD EPYC).", "r²SCAN relaxation of the stack in our DFT code, 10 runs (382 atoms): 403 to 910 s each on 16 vCPUs (AMD EPYC, Intel Xeon).", "melt, quench and vibrations of the glass with PET-MAD, on its energy's gradient, 6 runs (105 atoms): 3,004 to 3,501 s each on 4 vCPUs (AMD EPYC).", "r²SCAN relaxation of the glass in our DFT code, 6 runs (105 atoms): 110 to 344 s each on 16 vCPUs (AMD EPYC, Intel Xeon).", "levels of the glass in our DFT code, once with HSE06 and twice with dielectric-dependent PBE0, 6 runs (105 atoms): 232 to 474 s each on 16 vCPUs (AMD EPYC, Intel Xeon)."]}